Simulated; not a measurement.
{"formula": "CsPdNpSe3", "space_group": "Cmcm", "property": "magnetic ground state among collinear orders", "method": {"name": "r²SCAN+rVV10", "program": "dft", "known_error": "On compounds of Ce, Yb and the actinides in our tests, it told rightly whether a magnet has a net moment or is an antiferromagnet in 29 of 41, and gave moments to 30 of 43 that have no magnetic order."}, "notes": ["The moments are spins alone, and a site's is that within a sphere whose radius is about 0.4 of its atom's shortest bond.", "A label such as Se1 counts that element's sites, in the structure's order.", "The values with spin–orbit coupling rest on a further run, with no atom moved and the spins started along c. All the others leave it out. A small change in an actinide's spin doesn't show that the coupling matters little.", "The polarisation is averaged over about 0.1 eV.", "A partly filled 5f shell has several states in r²SCAN, and a calculation can end in one that is up to 0.1 eV per atom above the lowest, with another gap and another ranking of the magnetic orders.", "The moments on neptunium are the spins alone, without the orbital moment, which opposes the spin and is usually as large or larger. The real moments on neptunium, and their order, may be quite different, or they may vanish.", "r²SCAN puts the filled 5f levels of neptunium too high and the empty ones too low, which can close a gap, and then makes its magnetic order and spin polarisation unreliable.", "r²SCAN+rVV10 can give a metal moments that are too large, or that the real one lacks, and can choose the wrong order."], "caution": "Some of these results are doubtful; see the notes after them.", "values": {"magnetic_order": "ferrimagnetic", "kind_of_order_is_decided_in_this_method": false, "net_moment_μB_per_formula_unit": 2.39, "magnetisation_T": 0.16, "site_moments_μB": {"Pd": -0.33, "Np": 3.12, "Se1": -0.15, "Se2": -0.14}, "spin_polarisation_at_fermi_level_percent": 37, "with_spin_orbit": {"sizes_of_spin_moments_μB": {"Pd": 0.26, "Np": 2.91}, "net_spin_moment_μB_per_formula_unit": 2.35}, "without_it_on_the_same_k_points": {"sizes_of_spin_moments_μB": {"Pd": 0.25, "Np": 3.05}, "net_spin_moment_μB_per_formula_unit": 2.47}, "list_of_orders": [{"order": "spins opposed in all of the Np–Np pairs at 4.06 Å, half at 5.35 Å and half at 8.16 Å", "energy_meV_per_magnetic_atom": -27}, {"order": "spins opposed in none of the Np–Np pairs at 4.06 Å, none at 5.35 Å and all at 8.16 Å", "energy_meV_per_magnetic_atom": -0.3}, {"order": "parallel spins on Np with Pd opposed", "energy_meV_per_magnetic_atom": 0}, {"order": "spins opposed in none of the Np–Np pairs at 4.06 Å, half at 5.35 Å and none at 8.16 Å", "energy_meV_per_magnetic_atom": 10.0}, {"order": "spins opposed in all of the Np–Np pairs at 4.06 Å, all at 5.35 Å and half at 8.16 Å", "energy_meV_per_magnetic_atom": 29}]}, "structure": {"cell": {"a": 4.065, "b": 15.798, "c": 10.707}, "sites": [["Cs", "4c", 0, 0.2573, 0.25], ["Pd", "4c", 0, 0.5399, 0.25], ["Np", "4a", 0, 0, 0], ["Se", "4c", 0, 0.9459, 0.25], ["Se", "8f", 0, 0.3776, 0.5473]], "relaxed_in": "r²SCAN+rVV10", "starting_structure": "a calculated one from the Alexandria database"}, "ground_state": {"method": "r²SCAN+rVV10", "program": "dft", "energy_above_hull_meV_per_atom": 36}, "notes_on_the_results": {"notes": ["By their coarse meshes of k-points, the list's energies can be several meV off.", "The magnetic order is undecided, since the lowest states are too close to rank with confidence. One of them has opposed spins and no net moment, and the values are for another. The pairs that Se bridges at over 140° are Np–Se–Np at 5.35 Å (145°), all parallel.", "No state is clearly lower than this one, of those found from ten collinear starts. The list's distances and energies, per Np, are from rougher runs with fewer k-points, on the structure relaxed from parallel spins. With the full k-points, and relaxed only where that promised a gain, the best other state (spins opposed in none of the pairs at 4.06 Å, none at 5.35 Å and all at 8.16 Å) lies 0.2 meV per Np lower. That is so slight that the state that parallel spins led to is shown by convention. The list leaves out further states, from +44 up.", "The rougher runs and the final ones disagree by far more than their k-points explain, so they probably reached different fillings of the orbitals. So the differences from parallel spins in the list aren't couplings of the spins, and the order is in doubt."]}}